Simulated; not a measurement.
{"formula": "NaN3", "space_group": "C2/m", "property": "lattice thermal conductivity", "of": {"temperature_K": 600}, "method": {"name": "the phonons' Boltzmann equation with three-phonon, four-phonon and isotope scattering, and wave-like tunnelling between branches, on forces from r²SCAN", "program": "The DFT code, phono3py 4.13 and FourPhonon 1.3, with our own scripts for the force constants", "known_error": "In our tests near 300 K, some in PBEsol, crystals that were too anharmonic for this method or had imaginary modes came out at 0.3 to 4 times the measured value."}, "notes": ["An element's sites are numbered in the order in which the structure lists them.", "Wavevectors q are in the reciprocal axes of the conventional cell.", "The remaining notes are on the crystal's structure and ground state.", "r²SCAN makes azides too stable beside N₂. So an azide can seem stable though the real one would release energy by giving off N₂.", "The gap in r²SCAN is typically 20 to 30% too narrow, by our tests."], "caution": "Some of these results are doubtful; see the notes after them.", "values": {"conductivity_W_per_m_K": null}, "structure": {"cell": {"a": 6.126, "b": 3.651, "c": 5.2, "beta": 105.74}, "sites": [["Na", "2a", 0, 0, 0], ["N", "2d", 0, 0.5, 0.5], ["N", "4i", 0.3941, 0, 0.2753]], "relaxed_in": "r²SCAN", "starting_structure": "a calculated one from the Materials Project"}, "ground_state": {"method": "r²SCAN", "program": "dft", "energy_above_hull_meV_per_atom": 0, "magnetic_order": "none"}, "notes_on_the_results": {"notes": ["The conductivity isn't settled, since the calculation gives its phonons a mean width of 53.2% of their frequencies, counting none as over 100%, which is too wide for the method, whose limit is 8%. That width may be the method's error, since the crystal has stiff bonds, with phonons up to 2262 cm⁻¹, and where such bonds swing, as in a molecular ion, this method can overstate four-phonon scattering. Without four-phonon scattering, whose calculated rates are unsure once they are so high, the mean width would be 2.2%. The fitted force constants give no imaginary phonon.", "The solution itself came to 1.21 W/(m K), as a mean over directions. That and the figures below may be far off, and count as no values. In our tests, crystals that were too anharmonic mostly came out at 0.4 to 0.9 times their measured conductivities, but CuI at 4 times. The force constants were fitted to the forces in 192 randomly displaced supercells, with Born charges found by perturbation theory with r²SCAN.", "By direction, the solution came to 0.69 W/(m K) along a, 0.45 along b and 1.98 along c, and its principal values are 0.45, 0.45 and 2.72. The lowest lies along b.", "The heat capacity is 2.49 MJ/(m³ K). In displacements as large as classical thermal motion's, the cubic forces are 26% of the harmonic ones. The strongest bonds set that figure, which says little of a loosely held atom. Over all the modes, most of which carry little heat, the phonons' widths are on average 53.2% of their frequencies, and would be 2.2% without four-phonon scattering. Four-phonon collisions make 79% of the scattering of those that carry the heat.", "Half of the heat is carried by phonons below 93 cm⁻¹, and nine tenths below 172, in a spectrum that reaches 2262 and whose widest gap runs from 663 to 1394. Half is carried by free paths of over 0.88 nm, in modes that hold 3.4% of the heat capacity. Half is carried by phonons that are faster than 2.9 km/s, and half by those that live longer than 0.33 ps. These medians follow whichever modes still carry the heat, so more scattering can raise them. Those figures are of the mean over directions. In the worst one, half of the heat is carried by modes that hold 2.2% of the heat capacity, and the carriers' velocities have a median component that way of 2.0 km/s, and their lifetimes a median of 0.29 ps. In the best, those are 1.1%, 2.7 km/s and 0.33 ps.", "By frequency, in steps of 25 cm⁻¹ from zero, the shares of the heat are 5, 15, 16, 20, 21, 7, 6, 4 and 1%, with 4% above 225. By branch, counted from the lowest at each wavevector, the first 6 carry 19, 38, 28, 5, 5 and 0%, and the other 6 together 5%.", "These are the 8 modes with the largest shares of the heat on this mesh of 4,114 wavevectors, each with its number of equivalent wavevectors, its frequency, speed and lifetime, and their joint share: branch 3 at q = (1/11, 1/17, 0), ×4, 36 cm⁻¹, 5.5 km/s, 1.7 ps, 1.7%; branch 3 at q = (1/11, 0, 0), ×2, 31 cm⁻¹, 6.6 km/s, 1.9 ps, 1.5%; branch 2 at q = (1/11, 0, 0), ×2, 14 cm⁻¹, 3.0 km/s, 9.2 ps, 1.4%; branch 3 at q = (0, 1/17, 1/11), ×4, 44 cm⁻¹, 6.9 km/s, 0.73 ps, 1.2%; branch 3 at q = (0, 0, 1/11), ×2, 43 cm⁻¹, 7.3 km/s, 0.88 ps, 1.0%; branch 3 at q = (0, 1/17, 0), ×2, 23 cm⁻¹, 4.2 km/s, 2.7 ps, 0.9%; branch 3 at q = (1/11, 1/17, 1/11), ×4, 67 cm⁻¹, 7.0 km/s, 0.62 ps, 0.9%; branch 3 at q = (1/11, 0, −1/11), ×2, 29 cm⁻¹, 5.8 km/s, 1.2 ps, 0.8%. The modes nearest Γ also stand for the longer waves that the mesh misses, so their shares, and those of the lowest frequencies, depend on the mesh. The four-phonon rates are sampled at random, so the lifetime and share of a mode that is scattered mostly that way can be far off.", "It would be the same with one isotope of each element, and the same by relaxation times, which treat every collision as resisting the flow. Tunnelling between modes gives 72% of it, or 0.87 W/(m K), which is left out of the shares of the heat above. In grains of 100 nm, whose walls scatter every phonon, it is 1.20 W/(m K), or 99% as much. That includes 0.87 W/(m K) of tunnelling, which was calculated again with the walls' scattering added to the modes' widths. Of the heat in those grains, tunnelling aside, half is carried below 94 cm⁻¹ and nine tenths below 173, and the lowest three branches carry 84%. With tunnelling, the conductivity within such a grain is 0.68 W/(m K) along a, 0.44 along b and 1.97 along c. Tunnelling isn't calculated again for the mean value with one isotope of each element, but is held at 0.87 W/(m K). No value is given without four-phonon scattering, since it came out over three times as high or unphysical, as can happen where a mode has almost no three-phonon decay on the mesh.", "By the fitted force constants, the lowest optical mode at Γ is 130 cm⁻¹, moving the atoms mostly along b, with 100% of its kinetic energy on N (100% on N2); and the lowest mode of the waves that double the cell, at q = (0, 0, 1/2), is 40 cm⁻¹, moving the atoms mostly along b, with 59% of its kinetic energy on N (59% on N2) and 41% on Na. A mode can be low because its atoms are heavy, so these shares needn't show which atom is held most loosely.", "At 600 K its phonons are strongly damped. Heat then also shifts their frequencies, which is left out, and can change the value by a third or more. The widths and the four-phonon share may be too high, and the conductivity too low, since the crystal has stiff bonds, with phonons up to 2262 cm⁻¹, and where such bonds swing, as in a molecular ion, this method can overstate four-phonon scattering.", "In its harmonic spectrum, by frozen waves, a mode at Γ or on the zone's boundary is too soft, beside the calculation's noise, to be sure of its frequency or that it's real."]}, "run_times": {"this_property": ["Drawing of randomly displaced supercells: 2 s on 4 vCPUs (AMD EPYC).", "r²SCAN single point, 196 runs: from 4 s (16 atoms, 2×2×2 k-mesh) to 21 s (32 atoms, 18 k-points) on 4 vCPUs (Intel Xeon), summing to 31 min.", "r²SCAN DFPT permittivity and Born charges with their ground state (4 atoms, 192 k-points, further k-points of its own for the field's response): 9 s on 4 vCPUs (Intel Xeon).", "phono3py and FourPhonon, phonon Boltzmann transport with three-phonon scattering and randomly sampled four-phonon processes, after a fit of force constants to given forces (4 atoms, 4,114 three-phonon q-points): 7.4 min on 16 vCPUs (AMD EPYC).", "Together these used 4.0 vCPU-hours."]}}